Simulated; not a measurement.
{"formula": "Rh4PtZn2Ga", "space_group": "P4/mmm", "property": "optical response and colour of a metal", "method": {"name": "r²SCAN", "program": "dft", "known_error": "In our tests on 21 metals, its reflectance near 633 nm missed the measured one by 4 percentage points in the median, but by 19 to 28 in copper, TiN and AuAl₂, and in an earlier test by 38 in VN."}, "notes": ["The spectrum is that of independent particles, without local fields or spin–orbit coupling. The free electrons' damping isn't calculated, but taken as 0.1 eV. The transitions between bands are smeared by 0.1 eV, and their lifetimes, which would smooth peaks and dips, are left out.", "A reflectance is a flat surface's at normal incidence, and the colour is that of its mirror reflection in daylight. They and ε are means over polarisations. The film is free-standing and has that mean ε, and the sunlight is AM1.5G. The sphere is far smaller than the wavelength, and a value for a range is a mean over photon energy.", "The lowest plasmon is taken as the first energy at which ε₁ rises through zero with an ε₂ under 2, or under 5 if that zero is sharp."], "structure": {"cell": {"a": 4.149, "c": 6.399}, "sites": [["Rh", "4i", 0, 0.5, 0.2649], ["Pt", "1a", 0, 0, 0], ["Zn", "1b", 0, 0, 0.5], ["Zn", "1c", 0.5, 0.5, 0], ["Ga", "1d", 0.5, 0.5, 0.5]], "relaxed_in": "r²SCAN", "starting_structure": "a calculated one from the Open Quantum Materials Database"}, "values": {"unscreened_plasma_energy_of_free_electrons_eV": 4.34, "least_unscreened_plasma_energy_over_polarisations_eV": 4.2, "polarisation_of_plasmon_and_onset": "none, as they are those of the mean ε", "lowest_plasmon_eV": null, "interband_onset_eV": null, "reflectance_percent": {"450 nm": 59, "550 nm": 62, "633 nm": 63, "650 nm": 63}, "permittivity_at_633_nm": {"ε1": -6.2, "ε2": 27}, "interband_ε2": {"0.5 eV": 62, "0.75 eV": 45, "1 eV": 49, "1.25 eV": 38, "1.5 eV": 34, "2 eV": 26, "3 eV": 13, "5 eV": 5.1}, "plasmonic_quality_−ε1/ε2_at_633_nm": 0.23, "colour_CIELAB": {"L*": 83, "a*": -1, "b*": 3, "C*": 3}, "sunlight_absorbed_by_an_opaque_piece_percent": 36, "daylight_through_a_10_nm_film_percent": 18, "width_of_hyperbolic_range_eV": 0.0, "absorption_of_a_small_sphere_in_water_um2_per_um3": {"400 to 700 nm": 14, "700 to 1350 nm": 4.0}, "mean_interband_ε2_from_800_to_2500_nm": 44}, "ground_state": {"method": "r²SCAN", "program": "dft", "energy_above_hull_meV_per_atom": 107, "magnetic_order": "none"}, "notes_on_the_results": {"notes": ["The free electrons' plasma energy is 4.34 eV (4.4 across c and 4.2 along c). The mean ε₁ first rises through zero at 0.90 eV, but with an ε₂ of 47 that is too damped to count as a plasmon. The mean ε has no plasmon up to 24 eV.", "The mean ε₂ of the transitions between bands is already over 1 at 0.3 eV, the lowest energy that is looked at, so no onset is given.", "Between 0.5 and 5 eV, a small sphere of it in water absorbs with its most prominent peak at 4.72 eV, where its cross-section for each volume is 79 μm² per μm³ and ε is −1.5 + 5.4i for the polarisation that absorbs most. The sphere's plasmon needs ε₁ near −3.5 and a small ε₂.", "From 0.73 eV to 1.03 eV, ε₁ is negative for one polarisation and positive for another, and that is the widest of several such stretches. But to count as hyperbolic it has to be larger in size than ε₂ in both, and no such range is 0.05 eV wide. Within that stretch it comes nearest at 0.82 eV, where ε is −17 + 47i across c and 15 + 43i along c."]}, "run_times": {"this_property": ["r²SCAN single point with independent-particle optics (8 atoms, 576 k-points, 123 bands, k·p interpolation between the k-points): 94 s on 4 vCPUs (Intel Xeon)."]}}